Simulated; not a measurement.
{"material": "amorphous Ga₀.₉Mg₀.₁O₁.₄₅ on 4H-SiC", "family": "amorphous insulators on GaN and silicon carbide", "design": {"channel": "4H-SiC", "host": "Ga", "guest": "Mg", "share": 0.1, "nitrogen": 0}, "what": "one periodic stack of amorphous Ga₀.₉Mg₀.₁O₁.₄₅ and 4H-SiC(0001), with two interfaces", "formula": "Ga42Mg5C120H24O80Si120", "method": "Quenched from the melt with the learned potential PET-MAD, and partly relaxed in r²SCAN with the channel's inner planes held. The barriers use this stack's line-up, HSE06 edges for the channel, and dielectric-dependent PBE0 edges for the vibrating glass. The channel is two mirrored halves, whose backs are capped with hydrogen and face each other across a gap.", "check_against_measurements": {"summary": "Barriers for holes were compared with 18 photoemission values from three groups, mostly of simple oxides on GaN. A change of insulator within one group's values was 0.63 eV off, against 1.03 eV for predicting no change, but among the metal oxides alone it was hardly better than predicting no change. Barriers for electrons failed the same check (1.6 eV off, no better than no change), and oxynitrides, the interface's own dipole and the other properties are unchecked.", "properties": {"barrier for holes": {"bar": "missed, with an error in a change of 0.63 eV, where 0.5 was allowed and predicting no change gives 1.03", "least_change_taken_as_resolved": "0.65 eV"}}, "failed": {"barrier for electrons": "an error in a change of 1.63 eV, against a bar of 0.50 and 1.60 for predicting no change"}}, "known_limit": "Against 12 measured cases on GaN and SiC, ten of this method's conduction edges were within about 0.8 eV, as often high as low. MgO's was about 3 eV too low, and that of an oxide of Al and Ti 1.5 eV too high. So a change in the barrier for electrons between insulators was no better than predicting none.", "caveats": ["By our own rule, a cell is partly crystallised if its cations' strongest Bragg peak is over half a perfect crystal's. Glassy ones have 0.15 to 0.4 of it, and some lie between.", "The hybrid's gaps of these glasses can miss those of real films by about 2 eV either way. Silica's is 9.9 eV against a measured 8.9 (Afanas'ev and Stesmans, 2000), and MgO's barriers on GaN are 2.3 eV for holes and 0.1 for electrons, against a measured 1.2 and 2.8 (Supardan and colleagues, 2019)."], "quench_ps": 14.1, "partly_crystallised": false, "strongest_bragg_peak_of_the_cations": 0.325, "barriers_ev": {"electrons": -0.928, "holes": 2.613}, "r2scan_gap_at_one_k_point_ev": 1.482, "largest_force_left_ev_angstrom": 0.049, "structure_from_learned_potential": {"lattice_angstrom": [[9.228, 5.328, 0.0], [-9.228, 5.328, 0.0], [0.0, 0.0, 45.119]], "sites_fractional": [["Si", 0.006, 0.5054, 0.6082], ["Si", 0.1685, 0.8355, 0.6076], ["Si", 0.0015, 0.0019, 0.6071], ["Si", 0.1643, 0.334, 0.6081], ["Si", 0.3336, 0.6666, 0.6069], ["Si", 0.3342, 0.167, 0.6074], ["Si", 0.5032, 0.5041, 0.6071], ["Si", 0.6686, 0.834, 0.6069], ["Si", 0.5029, 0.003, 0.608], ["Si", 0.6662, 0.3353, 0.607], ["Si", 0.8347, 0.6712, 0.6067], ["Si", 0.8334, 0.1675, 0.6072], ["C", 0.1693, 0.6702, 0.5932], ["C", 0.3354, 0.0012, 0.5937], ["C", 0.1676, 0.1688, 0.5941], ["C", 0.3333, 0.499, 0.5938], ["C", 0.5016, 0.8352, 0.594], ["C", 0.4994, 0.3352, 0.5934], ["C", 0.6683, 0.6688, 0.5925], ["C", 0.8345, 0.0009, 0.5934], ["C", 0.6678, 0.169, 0.5935], ["C", 0.8362, 0.5028, 0.5945], ["C", 0.002, 0.836, 0.5933], ["C", 0.0001, 0.3357, 0.5938], ["Si", 0.1671, 0.6674, 0.5516], ["Si", 0.3338, 0.0, 0.5518], ["Si", 0.1668, 0.1672, 0.5519], ["Si", 0.3331, 0.4993, 0.5518], ["Si", 0.5002, 0.8338, 0.5519], ["Si", 0.4995, 0.3335, 0.5516], ["Si", 0.6668, 0.6671, 0.5512], ["Si", 0.8336, 1.0, 0.5516], ["Si", 0.6668, 0.1671, 0.5517], ["Si", 0.834, 0.5003, 0.552], ["Si", 0.0003, 0.8339, 0.5516], ["Si", 0.9999, 0.3339, 0.5518], ["C", 0.1667, 0.5, 0.5377], ["C", 0.3333, 0.8333, 0.5377], ["C", 0.1667, 1.0, 0.5377], ["C", 0.3333, 0.3333, 0.5377], ["C", 0.5, 0.6667, 0.5377], ["C", 0.5, 0.1667, 0.5377], ["C", 0.6667, 0.5, 0.5377], ["C", 0.8333, 0.8333, 0.5377], ["C", 0.6667, 1.0, 0.5377], ["C", 0.8333, 0.3333, 0.5377], ["C", 0.0, 0.6667, 0.5377], ["C", 0.0, 0.1667, 0.5377], ["Si", 0.1667, 0.5, 0.4958], ["Si", 0.3333, 0.8333, 0.4958], ["Si", 0.1667, 1.0, 0.4958], ["Si", 0.3333, 0.3333, 0.4958], ["Si", 0.5, 0.6667, 0.4958], ["Si", 0.5, 0.1667, 0.4958], ["Si", 0.6667, 0.5, 0.4958], ["Si", 0.8333, 0.8333, 0.4958], ["Si", 0.6667, 1.0, 0.4958], ["Si", 0.8333, 0.3333, 0.4958], ["Si", 0.0, 0.6667, 0.4958], ["Si", 0.0, 0.1667, 0.4958], ["C", 0.1667, 0.6667, 0.4818], ["C", 0.3333, 0.0, 0.4818], ["C", 0.1667, 0.1667, 0.4818], ["C", 0.3333, 0.5, 0.4818], ["C", 0.5, 0.8333, 0.4818], ["C", 0.5, 0.3333, 0.4818], ["C", 0.6667, 0.6667, 0.4818], ["C", 0.8333, 0.0, 0.4818], ["C", 0.6667, 0.1667, 0.4818], ["C", 0.8333, 0.5, 0.4818], ["C", 0.0, 0.8333, 0.4818], ["C", 0.0, 0.3333, 0.4818], ["Si", 0.1667, 0.6667, 0.44], ["Si", 0.3333, 0.0, 0.44], ["Si", 0.1667, 0.1667, 0.44], ["Si", 0.3333, 0.5, 0.44], ["Si", 0.5, 0.8333, 0.44], ["Si", 0.5, 0.3333, 0.44], ["Si", 0.6667, 0.6667, 0.44], ["Si", 0.8333, 0.0, 0.44], ["Si", 0.6667, 0.1667, 0.44], ["Si", 0.8333, 0.5, 0.44], ["Si", 0.0, 0.8333, 0.44], ["Si", 0.0, 0.3333, 0.44], ["C", 1.0, 0.5, 0.4261], ["C", 0.1667, 0.8333, 0.4261], ["C", 0.0, 0.0, 0.4261], ["C", 0.1667, 0.3333, 0.4261], ["C", 0.3333, 0.6667, 0.4261], ["C", 0.3333, 0.1667, 0.4261], ["C", 0.5, 0.5, 0.4261], ["C", 0.6667, 0.8333, 0.4261], ["C", 0.5, 1.0, 0.4261], ["C", 0.6667, 0.3333, 0.4261], ["C", 0.8333, 0.6667, 0.4261], ["C", 0.8333, 0.1667, 0.4261], ["Si", 1.0, 0.5, 0.3842], ["Si", 0.1667, 0.8333, 0.3842], ["Si", 0.0, 0.0, 0.3842], ["Si", 0.1667, 0.3333, 0.3842], ["Si", 0.3333, 0.6667, 0.3842], ["Si", 0.3333, 0.1667, 0.3842], ["Si", 0.5, 0.5, 0.3842], ["Si", 0.6667, 0.8333, 0.3842], ["Si", 0.5, 1.0, 0.3842], ["Si", 0.6667, 0.3333, 0.3842], ["Si", 0.8333, 0.6667, 0.3842], ["Si", 0.8333, 0.1667, 0.3842], ["C", 0.1667, 0.6667, 0.3702], ["C", 0.3333, 0.0, 0.3702], ["C", 0.1667, 0.1667, 0.3702], ["C", 0.3333, 0.5, 0.3702], ["C", 0.5, 0.8333, 0.3702], ["C", 0.5, 0.3333, 0.3702], ["C", 0.6667, 0.6667, 0.3702], ["C", 0.8333, 0.0, 0.3702], ["C", 0.6667, 0.1667, 0.3702], ["C", 0.8333, 0.5, 0.3702], ["C", 0.0, 0.8333, 0.3702], ["C", 0.0, 0.3333, 0.3702], ["H", 0.1667, 0.6667, 0.3465], ["H", 0.3333, 0.0, 0.3465], ["H", 0.1667, 0.1667, 0.3465], ["H", 0.3333, 0.5, 0.3465], ["H", 0.5, 0.8333, 0.3465], ["H", 0.5, 0.3333, 0.3465], ["H", 0.6667, 0.6667, 0.3465], ["H", 0.8333, 0.0, 0.3465], ["H", 0.6667, 0.1667, 0.3465], ["H", 0.8333, 0.5, 0.3465], ["H", 0.0, 0.8333, 0.3465], ["H", 0.0, 0.3333, 0.3465], ["Si", 0.0015, 0.5046, 0.0004], ["Si", 0.1657, 0.8366, 0.9999], ["Si", 0.9975, 0.0032, 0.9999], ["Si", 0.1656, 0.3366, 0.0004], ["Si", 0.3353, 0.6682, 0.9985], ["Si", 0.3312, 0.167, 0.9999], ["Si", 0.5026, 0.5, 0.9993], ["Si", 0.6619, 0.8308, 0.9975], ["Si", 0.4989, 0.0012, 0.9987], ["Si", 0.6681, 0.3352, 0.9991], ["Si", 0.8359, 0.6702, 0.0004], ["Si", 0.8318, 0.1683, 0.999], ["C", 0.1692, 0.67, 0.0133], ["C", 0.3329, 0.0015, 0.0137], ["C", 0.1654, 0.1692, 0.0142], ["C", 0.3359, 0.5019, 0.0133], ["C", 0.4989, 0.8342, 0.013], ["C", 0.5005, 0.3336, 0.0132], ["C", 0.6668, 0.6673, 0.0132], ["C", 0.8289, 0.9995, 0.0126], ["C", 0.6662, 0.1684, 0.0131], ["C", 0.8338, 0.5018, 0.0141], ["C", 0.9997, 0.8369, 0.0142], ["C", 0.9986, 0.3354, 0.0138], ["Si", 0.1676, 0.6675, 0.0555], ["Si", 0.3333, 0.0002, 0.0555], ["Si", 0.1664, 0.1671, 0.0558], ["Si", 0.3341, 0.5005, 0.0555], ["Si", 0.4998, 0.8334, 0.0551], ["Si", 0.5002, 0.3334, 0.0555], ["Si", 0.6665, 0.6669, 0.0554], ["Si", 0.8321, 0.9996, 0.0551], ["Si", 0.6667, 0.167, 0.0553], ["Si", 0.8333, 0.5, 0.0558], ["Si", 0.9999, 0.8341, 0.0558], ["Si", 0.9995, 0.3335, 0.0557], ["C", 0.1667, 0.5, 0.0696], ["C", 0.3333, 0.8333, 0.0696], ["C", 0.1667, 1.0, 0.0696], ["C", 0.3333, 0.3333, 0.0696], ["C", 0.5, 0.6667, 0.0696], ["C", 0.5, 0.1667, 0.0696], ["C", 0.6667, 0.5, 0.0696], ["C", 0.8333, 0.8333, 0.0696], ["C", 0.6667, 1.0, 0.0696], ["C", 0.8333, 0.3333, 0.0696], ["C", 0.0, 0.6667, 0.0696], ["C", 0.0, 0.1667, 0.0696], ["Si", 0.1667, 0.5, 0.1116], ["Si", 0.3333, 0.8333, 0.1116], ["Si", 0.1667, 1.0, 0.1116], ["Si", 0.3333, 0.3333, 0.1116], ["Si", 0.5, 0.6667, 0.1116], ["Si", 0.5, 0.1667, 0.1116], ["Si", 0.6667, 0.5, 0.1116], ["Si", 0.8333, 0.8333, 0.1116], ["Si", 0.6667, 1.0, 0.1116], ["Si", 0.8333, 0.3333, 0.1116], ["Si", 0.0, 0.6667, 0.1116], ["Si", 0.0, 0.1667, 0.1116], ["C", 0.1667, 0.6667, 0.1256], ["C", 0.3333, 0.0, 0.1256], ["C", 0.1667, 0.1667, 0.1256], ["C", 0.3333, 0.5, 0.1256], ["C", 0.5, 0.8333, 0.1256], ["C", 0.5, 0.3333, 0.1256], ["C", 0.6667, 0.6667, 0.1256], ["C", 0.8333, 0.0, 0.1256], ["C", 0.6667, 0.1667, 0.1256], ["C", 0.8333, 0.5, 0.1256], ["C", 0.0, 0.8333, 0.1256], ["C", 0.0, 0.3333, 0.1256], ["Si", 0.1667, 0.6667, 0.1674], ["Si", 0.3333, 0.0, 0.1674], ["Si", 0.1667, 0.1667, 0.1674], ["Si", 0.3333, 0.5, 0.1674], ["Si", 0.5, 0.8333, 0.1674], ["Si", 0.5, 0.3333, 0.1674], ["Si", 0.6667, 0.6667, 0.1674], ["Si", 0.8333, 0.0, 0.1674], ["Si", 0.6667, 0.1667, 0.1674], ["Si", 0.8333, 0.5, 0.1674], ["Si", 0.0, 0.8333, 0.1674], ["Si", 0.0, 0.3333, 0.1674], ["C", 1.0, 0.5, 0.1812], ["C", 0.1667, 0.8333, 0.1812], ["C", 0.0, 0.0, 0.1812], ["C", 0.1667, 0.3333, 0.1812], ["C", 0.3333, 0.6667, 0.1812], ["C", 0.3333, 0.1667, 0.1812], ["C", 0.5, 0.5, 0.1812], ["C", 0.6667, 0.8333, 0.1812], ["C", 0.5, 1.0, 0.1812], ["C", 0.6667, 0.3333, 0.1812], ["C", 0.8333, 0.6667, 0.1812], ["C", 0.8333, 0.1667, 0.1812], ["Si", 1.0, 0.5, 0.2232], ["Si", 0.1667, 0.8333, 0.2232], ["Si", 0.0, 0.0, 0.2232], ["Si", 0.1667, 0.3333, 0.2232], ["Si", 0.3333, 0.6667, 0.2232], ["Si", 0.3333, 0.1667, 0.2232], ["Si", 0.5, 0.5, 0.2232], ["Si", 0.6667, 0.8333, 0.2232], ["Si", 0.5, 1.0, 0.2232], ["Si", 0.6667, 0.3333, 0.2232], ["Si", 0.8333, 0.6667, 0.2232], ["Si", 0.8333, 0.1667, 0.2232], ["C", 0.1667, 0.6667, 0.2372], ["C", 0.3333, 0.0, 0.2372], ["C", 0.1667, 0.1667, 0.2372], ["C", 0.3333, 0.5, 0.2372], ["C", 0.5, 0.8333, 0.2372], ["C", 0.5, 0.3333, 0.2372], ["C", 0.6667, 0.6667, 0.2372], ["C", 0.8333, 0.0, 0.2372], ["C", 0.6667, 0.1667, 0.2372], ["C", 0.8333, 0.5, 0.2372], ["C", 0.0, 0.8333, 0.2372], ["C", 0.0, 0.3333, 0.2372], ["H", 0.1667, 0.6667, 0.2609], ["H", 0.3333, 0.0, 0.2609], ["H", 0.1667, 0.1667, 0.2609], ["H", 0.3333, 0.5, 0.2609], ["H", 0.5, 0.8333, 0.2609], ["H", 0.5, 0.3333, 0.2609], ["H", 0.6667, 0.6667, 0.2609], ["H", 0.8333, 0.0, 0.2609], ["H", 0.6667, 0.1667, 0.2609], ["H", 0.8333, 0.5, 0.2609], ["H", 0.0, 0.8333, 0.2609], ["H", 0.0, 0.3333, 0.2609], ["O", 0.3031, 0.3054, 0.7388], ["O", 0.8362, 0.9399, 0.8072], ["O", 0.3213, 0.1662, 0.9637], ["O", 0.6826, 0.879, 0.7502], ["O", 0.8835, 0.0561, 0.9019], ["O", 0.5754, 0.557, 0.7542], ["Ga", 0.9792, 0.1615, 0.9366], ["Mg", 0.0839, 0.1413, 0.8802], ["O", 0.515, 0.8573, 0.9066], ["Ga", 0.0458, 0.7813, 0.7746], ["Ga", 0.1587, 0.5077, 0.9368], ["O", 0.2029, 0.7669, 0.7665], ["Ga", 0.676, 0.6595, 0.8727], ["O", 0.3568, 0.6451, 0.7466], ["O", 0.6577, 0.1696, 0.6891], ["O", 0.3427, 0.0537, 0.6947], ["Ga", 0.6445, 0.0334, 0.7511], ["O", 0.3313, 0.5095, 0.9166], ["O", 0.2155, 0.5085, 0.8056], ["O", 0.0012, 0.0145, 0.9637], ["Ga", 0.8161, 0.5038, 0.8296], ["O", 0.6512, 0.3768, 0.853], ["O", 0.0851, 0.9785, 0.8594], ["Ga", 0.4, 0.5651, 0.8233], ["O", 0.8312, 0.1551, 0.6434], ["O", 0.4605, 0.9449, 0.7347], ["O", 0.7824, 0.2183, 0.7417], ["O", 0.9865, 0.1051, 0.7507], ["O", 0.8309, 0.5037, 0.9189], ["Ga", 0.2288, 0.9756, 0.8325], ["O", 0.1524, 0.84, 0.9638], ["Mg", 0.3171, 0.7431, 0.8851], ["O", 0.6068, 0.0274, 0.792], ["O", 0.3324, 0.1544, 0.6439], ["O", 0.9221, 0.5986, 0.794], ["Ga", 0.491, 0.6645, 0.6656], ["O", 0.2426, 0.8443, 0.8574], ["Ga", 0.8046, 0.3423, 0.7055], ["O", 0.1524, 0.1657, 0.9207], ["O", 0.8308, 0.6775, 0.6431], ["O", 0.667, 0.8281, 0.6438], ["Ga", 0.105, 0.4599, 0.8424], ["O", 0.8236, 0.6731, 0.8472], ["Ga", 0.5039, 0.1784, 0.6696], ["Ga", 0.1629, 0.4966, 0.6712], ["O", 0.5291, 0.7381, 0.8046], ["O", 0.6719, 0.1748, 0.9091], ["O", 0.0257, 0.4474, 0.7581], ["Ga", 0.4488, 0.3626, 0.7678], ["O", 0.1577, 0.1667, 0.6917], ["Ga", 0.1431, 0.1161, 0.733], ["O", 0.1443, 0.3296, 0.6447], ["Ga", 0.5328, 0.7023, 0.7641], ["O", 0.1771, 0.9806, 0.7475], ["Ga", 0.3096, 0.4316, 0.8786], ["Ga", 0.359, 0.7632, 0.7148], ["O", 0.6743, 0.0594, 0.8524], ["Ga", 0.0083, 0.6729, 0.9367], ["Ga", 0.6625, 0.0058, 0.6711], ["Ga", 0.817, 0.3255, 0.9354], ["O", 0.0094, 0.5171, 0.9638], ["O", 0.5095, 0.4938, 0.9617], ["Ga", 0.6809, 0.5064, 0.6673], ["O", 0.8433, 0.6687, 0.964], ["Ga", 0.5044, 0.6864, 0.9361], ["O", 0.6495, 0.3376, 0.6428], ["Ga", 0.0319, 0.6796, 0.6728], ["O", 0.2962, 0.5938, 0.8576], ["Ga", 0.1782, 0.0044, 0.6696], ["Ga", 0.4645, 0.3277, 0.8439], ["Ga", 0.6638, 0.9302, 0.823], ["Ga", 0.6933, 0.5304, 0.9404], ["Ga", 0.5528, 0.1648, 0.7986], ["O", 0.6346, 0.6305, 0.9127], ["O", 0.4983, 0.5337, 0.8553], ["O", 0.0066, 0.0068, 0.644], ["Ga", 0.195, 0.5968, 0.7723], ["O", 0.1563, 0.6596, 0.914], ["O", 0.8514, 0.5129, 0.6839], ["O", 0.3369, 0.5087, 0.6885], ["O", 0.7187, 0.8436, 0.8591], ["Mg", 0.3186, 0.33, 0.9414], ["O", 0.3327, 0.6513, 0.6428], ["Ga", 0.8455, 0.84, 0.6731], ["O", 0.833, 0.0026, 0.6874], ["O", 0.516, 0.0162, 0.6443], ["Mg", 0.7404, 0.2637, 0.8683], ["O", 0.4253, 0.4029, 0.8064], ["O", 0.3337, 0.2698, 0.8739], ["O", 0.5237, 0.5249, 0.6436], ["O", 0.77, 0.4586, 0.7363], ["O", 0.1647, 0.3453, 0.9641], ["O", 0.0332, 0.5265, 0.6442], ["O", 0.994, 0.3417, 0.9204], ["O", 0.4995, 0.0026, 0.9633], ["Ga", 0.9886, 0.174, 0.6696], ["Mg", 0.9871, 0.2767, 0.7379], ["Ga", 0.8518, 0.4308, 0.77], ["O", 0.6472, 0.8133, 0.9617], ["Ga", 0.4948, 0.0264, 0.9244], ["O", 0.5176, 0.8194, 0.6894], ["O", 0.4764, 0.2004, 0.7625], ["O", 0.52, 0.3531, 0.6896], ["O", 0.3177, 0.0044, 0.9129], ["O", 0.0217, 0.8372, 0.9161], ["Ga", 0.1599, 0.0076, 0.9419], ["Ga", 0.7463, 0.6174, 0.7317], ["Ga", 0.3624, 0.0436, 0.7362], ["O", 0.837, 0.1772, 0.9625], ["O", 0.9252, 0.4309, 0.8473], ["O", 0.4051, 0.1345, 0.8243], ["O", 0.9989, 0.3318, 0.6945], ["O", 0.3357, 0.6552, 0.9616], ["O", 0.0724, 0.9016, 0.8066], ["O", 0.015, 0.842, 0.6878], ["Ga", 0.1596, 0.8858, 0.8888], ["O", 0.182, 0.6624, 0.694], ["O", 0.8877, 0.7791, 0.7532], ["Ga", 0.3493, 0.3489, 0.6978], ["O", 0.718, 0.34, 0.7995], ["Ga", 0.8623, 0.929, 0.767], ["Ga", 0.918, 0.8658, 0.8349], ["Ga", 0.7027, 0.9754, 0.8874], ["O", 0.7028, 0.666, 0.694], ["O", 0.677, 0.3466, 0.9624], ["O", 0.1245, 0.3177, 0.8599], ["O", 0.1628, 0.8386, 0.644]]}, "structure_after_r2scan": {"lattice_angstrom": [[9.228, 5.328, 0.0], [-9.228, 5.328, 0.0], [0.0, 0.0, 45.119]], "sites_fractional": [["Si", 0.0039, 0.5031, 0.6083], ["Si", 0.1668, 0.833, 0.6076], ["Si", 1.0, 0.9997, 0.6071], ["Si", 0.1626, 0.3317, 0.6082], ["Si", 0.3318, 0.6643, 0.6072], ["Si", 0.3325, 0.1647, 0.6075], ["Si", 0.5017, 0.5017, 0.6071], ["Si", 0.6667, 0.8317, 0.6069], ["Si", 0.5009, 0.0005, 0.6081], ["Si", 0.6645, 0.3327, 0.6071], ["Si", 0.8328, 0.6688, 0.6068], ["Si", 0.8315, 0.1651, 0.6074], ["C", 0.1678, 0.6679, 0.5934], ["C", 0.3338, 0.9991, 0.5938], ["C", 0.1663, 0.167, 0.5942], ["C", 0.3319, 0.4971, 0.594], ["C", 0.4998, 0.8329, 0.5942], ["C", 0.4981, 0.3331, 0.5936], ["C", 0.6667, 0.6669, 0.5927], ["C", 0.8331, 0.999, 0.5935], ["C", 0.6664, 0.167, 0.5937], ["C", 0.8343, 0.5008, 0.5947], ["C", 0.0005, 0.8339, 0.5935], ["C", 0.9983, 0.3336, 0.594], ["Si", 0.1669, 0.6671, 0.5516], ["Si", 0.3335, 0.9995, 0.5518], ["Si", 0.1667, 0.167, 0.5519], ["Si", 0.3328, 0.4988, 0.5518], ["Si", 0.4998, 0.8333, 0.5519], ["Si", 0.4992, 0.3332, 0.5517], ["Si", 0.6667, 0.6668, 0.5512], ["Si", 0.8332, 0.9995, 0.5516], ["Si", 0.6666, 0.1667, 0.5517], ["Si", 0.8337, 0.5, 0.552], ["Si", 1.0, 0.8334, 0.5516], ["Si", 0.9995, 0.3335, 0.5519], ["C", 0.1667, 0.5, 0.5377], ["C", 0.3333, 0.8333, 0.5377], ["C", 0.1667, 1.0, 0.5377], ["C", 0.3333, 0.3333, 0.5377], ["C", 0.5, 0.6667, 0.5377], ["C", 0.5, 0.1667, 0.5377], ["C", 0.6667, 0.5, 0.5377], ["C", 0.8333, 0.8333, 0.5377], ["C", 0.6667, 1.0, 0.5377], ["C", 0.8333, 0.3333, 0.5377], ["C", 0.0, 0.6667, 0.5377], ["C", 0.0, 0.1667, 0.5377], ["Si", 0.1667, 0.5, 0.4958], ["Si", 0.3333, 0.8333, 0.4958], ["Si", 0.1667, 1.0, 0.4958], ["Si", 0.3333, 0.3333, 0.4958], ["Si", 0.5, 0.6667, 0.4958], ["Si", 0.5, 0.1667, 0.4958], ["Si", 0.6667, 0.5, 0.4958], ["Si", 0.8333, 0.8333, 0.4958], ["Si", 0.6667, 1.0, 0.4958], ["Si", 0.8333, 0.3333, 0.4958], ["Si", 0.0, 0.6667, 0.4958], ["Si", 0.0, 0.1667, 0.4958], ["C", 0.1667, 0.6667, 0.4818], ["C", 0.3333, 0.0, 0.4818], ["C", 0.1667, 0.1667, 0.4818], ["C", 0.3333, 0.5, 0.4818], ["C", 0.5, 0.8333, 0.4818], ["C", 0.5, 0.3333, 0.4818], ["C", 0.6667, 0.6667, 0.4818], ["C", 0.8333, 0.0, 0.4818], ["C", 0.6667, 0.1667, 0.4818], ["C", 0.8333, 0.5, 0.4818], ["C", 0.0, 0.8333, 0.4818], ["C", 0.0, 0.3333, 0.4818], ["Si", 0.1667, 0.6667, 0.44], ["Si", 0.3333, 0.0, 0.44], ["Si", 0.1667, 0.1667, 0.44], ["Si", 0.3333, 0.5, 0.44], ["Si", 0.5, 0.8333, 0.44], ["Si", 0.5, 0.3333, 0.44], ["Si", 0.6667, 0.6667, 0.44], ["Si", 0.8333, 0.0, 0.44], ["Si", 0.6667, 0.1667, 0.44], ["Si", 0.8333, 0.5, 0.44], ["Si", 0.0, 0.8333, 0.44], ["Si", 0.0, 0.3333, 0.44], ["C", 1.0, 0.5, 0.4261], ["C", 0.1667, 0.8333, 0.4261], ["C", 0.0, 0.0, 0.4261], ["C", 0.1667, 0.3333, 0.4261], ["C", 0.3333, 0.6667, 0.4261], ["C", 0.3333, 0.1667, 0.4261], ["C", 0.5, 0.5, 0.4261], ["C", 0.6667, 0.8333, 0.4261], ["C", 0.5, 1.0, 0.4261], ["C", 0.6667, 0.3333, 0.4261], ["C", 0.8333, 0.6667, 0.4261], ["C", 0.8333, 0.1667, 0.4261], ["Si", 1.0, 0.5, 0.3842], ["Si", 0.1667, 0.8333, 0.3842], ["Si", 0.0, 0.0, 0.3842], ["Si", 0.1667, 0.3333, 0.3842], ["Si", 0.3333, 0.6667, 0.3842], ["Si", 0.3333, 0.1667, 0.3842], ["Si", 0.5, 0.5, 0.3842], ["Si", 0.6667, 0.8333, 0.3842], ["Si", 0.5, 1.0, 0.3842], ["Si", 0.6667, 0.3333, 0.3842], ["Si", 0.8333, 0.6667, 0.3842], ["Si", 0.8333, 0.1667, 0.3842], ["C", 0.1667, 0.6667, 0.3702], ["C", 0.3333, 0.0, 0.3702], ["C", 0.1667, 0.1667, 0.3702], ["C", 0.3333, 0.5, 0.3702], ["C", 0.5, 0.8333, 0.3702], ["C", 0.5, 0.3333, 0.3702], ["C", 0.6667, 0.6667, 0.3702], ["C", 0.8333, 0.0, 0.3702], ["C", 0.6667, 0.1667, 0.3702], ["C", 0.8333, 0.5, 0.3702], ["C", 0.0, 0.8333, 0.3702], ["C", 0.0, 0.3333, 0.3702], ["H", 0.1667, 0.6667, 0.3465], ["H", 0.3333, 0.0, 0.3465], ["H", 0.1667, 0.1667, 0.3465], ["H", 0.3333, 0.5, 0.3465], ["H", 0.5, 0.8333, 0.3465], ["H", 0.5, 0.3333, 0.3465], ["H", 0.6667, 0.6667, 0.3465], ["H", 0.8333, 0.0, 0.3465], ["H", 0.6667, 0.1667, 0.3465], ["H", 0.8333, 0.5, 0.3465], ["H", 0.0, 0.8333, 0.3465], ["H", 0.0, 0.3333, 0.3465], ["Si", 0.0019, 0.5019, 0.0007], ["Si", 0.1658, 0.8338, 0.0003], ["Si", 0.9978, 0.0008, 0.0003], ["Si", 0.1659, 0.3338, 0.001], ["Si", 0.3351, 0.6651, 0.9993], ["Si", 0.3309, 0.1638, 0.0005], ["Si", 0.5017, 0.4973, 0.0006], ["Si", 0.6619, 0.8282, 0.9977], ["Si", 0.4993, 0.9997, 0.9984], ["Si", 0.6685, 0.3339, 0.9993], ["Si", 0.8362, 0.668, 0.0005], ["Si", 0.8323, 0.1666, 0.9993], ["C", 0.1692, 0.6677, 0.0135], ["C", 0.3333, 0.9991, 0.0137], ["C", 0.1655, 0.1667, 0.0145], ["C", 0.3354, 0.4995, 0.014], ["C", 0.4993, 0.8329, 0.0129], ["C", 0.5004, 0.3311, 0.0134], ["C", 0.6672, 0.6654, 0.0134], ["C", 0.829, 0.9976, 0.0126], ["C", 0.6664, 0.1669, 0.0129], ["C", 0.8342, 0.5001, 0.0141], ["C", 0.9999, 0.8348, 0.0142], ["C", 0.9989, 0.3333, 0.014], ["Si", 0.1676, 0.6672, 0.0556], ["Si", 0.3333, 0.9996, 0.0555], ["Si", 0.1663, 0.1665, 0.0559], ["Si", 0.334, 0.5, 0.0558], ["Si", 0.4998, 0.8332, 0.0551], ["Si", 0.5002, 0.3328, 0.0556], ["Si", 0.6667, 0.6667, 0.0555], ["Si", 0.8319, 0.9992, 0.0551], ["Si", 0.6666, 0.1667, 0.0552], ["Si", 0.8334, 0.4997, 0.0558], ["Si", 0.9998, 0.8337, 0.0558], ["Si", 0.9994, 0.3331, 0.0558], ["C", 0.1667, 0.5, 0.0696], ["C", 0.3333, 0.8333, 0.0696], ["C", 0.1667, 1.0, 0.0696], ["C", 0.3333, 0.3333, 0.0696], ["C", 0.5, 0.6667, 0.0696], ["C", 0.5, 0.1667, 0.0696], ["C", 0.6667, 0.5, 0.0696], ["C", 0.8333, 0.8333, 0.0696], ["C", 0.6667, 1.0, 0.0696], ["C", 0.8333, 0.3333, 0.0696], ["C", 0.0, 0.6667, 0.0696], ["C", 0.0, 0.1667, 0.0696], ["Si", 0.1667, 0.5, 0.1116], ["Si", 0.3333, 0.8333, 0.1116], ["Si", 0.1667, 1.0, 0.1116], ["Si", 0.3333, 0.3333, 0.1116], ["Si", 0.5, 0.6667, 0.1116], ["Si", 0.5, 0.1667, 0.1116], ["Si", 0.6667, 0.5, 0.1116], ["Si", 0.8333, 0.8333, 0.1116], ["Si", 0.6667, 1.0, 0.1116], ["Si", 0.8333, 0.3333, 0.1116], ["Si", 0.0, 0.6667, 0.1116], ["Si", 0.0, 0.1667, 0.1116], ["C", 0.1667, 0.6667, 0.1256], ["C", 0.3333, 0.0, 0.1256], ["C", 0.1667, 0.1667, 0.1256], ["C", 0.3333, 0.5, 0.1256], ["C", 0.5, 0.8333, 0.1256], ["C", 0.5, 0.3333, 0.1256], ["C", 0.6667, 0.6667, 0.1256], ["C", 0.8333, 0.0, 0.1256], ["C", 0.6667, 0.1667, 0.1256], ["C", 0.8333, 0.5, 0.1256], ["C", 0.0, 0.8333, 0.1256], ["C", 0.0, 0.3333, 0.1256], ["Si", 0.1667, 0.6667, 0.1674], ["Si", 0.3333, 0.0, 0.1674], ["Si", 0.1667, 0.1667, 0.1674], ["Si", 0.3333, 0.5, 0.1674], ["Si", 0.5, 0.8333, 0.1674], ["Si", 0.5, 0.3333, 0.1674], ["Si", 0.6667, 0.6667, 0.1674], ["Si", 0.8333, 0.0, 0.1674], ["Si", 0.6667, 0.1667, 0.1674], ["Si", 0.8333, 0.5, 0.1674], ["Si", 0.0, 0.8333, 0.1674], ["Si", 0.0, 0.3333, 0.1674], ["C", 1.0, 0.5, 0.1812], ["C", 0.1667, 0.8333, 0.1812], ["C", 0.0, 0.0, 0.1812], ["C", 0.1667, 0.3333, 0.1812], ["C", 0.3333, 0.6667, 0.1812], ["C", 0.3333, 0.1667, 0.1812], ["C", 0.5, 0.5, 0.1812], ["C", 0.6667, 0.8333, 0.1812], ["C", 0.5, 1.0, 0.1812], ["C", 0.6667, 0.3333, 0.1812], ["C", 0.8333, 0.6667, 0.1812], ["C", 0.8333, 0.1667, 0.1812], ["Si", 1.0, 0.5, 0.2232], ["Si", 0.1667, 0.8333, 0.2232], ["Si", 0.0, 0.0, 0.2232], ["Si", 0.1667, 0.3333, 0.2232], ["Si", 0.3333, 0.6667, 0.2232], ["Si", 0.3333, 0.1667, 0.2232], ["Si", 0.5, 0.5, 0.2232], ["Si", 0.6667, 0.8333, 0.2232], ["Si", 0.5, 1.0, 0.2232], ["Si", 0.6667, 0.3333, 0.2232], ["Si", 0.8333, 0.6667, 0.2232], ["Si", 0.8333, 0.1667, 0.2232], ["C", 0.1667, 0.6667, 0.2372], ["C", 0.3333, 0.0, 0.2372], ["C", 0.1667, 0.1667, 0.2372], ["C", 0.3333, 0.5, 0.2372], ["C", 0.5, 0.8333, 0.2372], ["C", 0.5, 0.3333, 0.2372], ["C", 0.6667, 0.6667, 0.2372], ["C", 0.8333, 0.0, 0.2372], ["C", 0.6667, 0.1667, 0.2372], ["C", 0.8333, 0.5, 0.2372], ["C", 0.0, 0.8333, 0.2372], ["C", 0.0, 0.3333, 0.2372], ["H", 0.1667, 0.6667, 0.2609], ["H", 0.3333, 0.0, 0.2609], ["H", 0.1667, 0.1667, 0.2609], ["H", 0.3333, 0.5, 0.2609], ["H", 0.5, 0.8333, 0.2609], ["H", 0.5, 0.3333, 0.2609], ["H", 0.6667, 0.6667, 0.2609], ["H", 0.8333, 0.0, 0.2609], ["H", 0.6667, 0.1667, 0.2609], ["H", 0.8333, 0.5, 0.2609], ["H", 0.0, 0.8333, 0.2609], ["H", 0.0, 0.3333, 0.2609], ["O", 0.2973, 0.2983, 0.7386], ["O", 0.8323, 0.9341, 0.8067], ["O", 0.3203, 0.1611, 0.9643], ["O", 0.6776, 0.8719, 0.7504], ["O", 0.8824, 0.0528, 0.9019], ["O", 0.5713, 0.5495, 0.7545], ["Ga", 0.9793, 0.1543, 0.9371], ["Mg", 0.0805, 0.1406, 0.8802], ["O", 0.5173, 0.8736, 0.9034], ["Ga", 0.036, 0.769, 0.7746], ["Ga", 0.1629, 0.5011, 0.9379], ["O", 0.1944, 0.7564, 0.7671], ["Ga", 0.676, 0.6492, 0.8735], ["O", 0.3528, 0.6391, 0.7468], ["O", 0.652, 0.1614, 0.6895], ["O", 0.3372, 0.0473, 0.6945], ["Ga", 0.6381, 0.025, 0.7503], ["O", 0.335, 0.4981, 0.9176], ["O", 0.2151, 0.5097, 0.8065], ["O", 0.0014, 0.0102, 0.9639], ["Ga", 0.8124, 0.4961, 0.8294], ["O", 0.6461, 0.3686, 0.8525], ["O", 0.0818, 0.9786, 0.8587], ["Ga", 0.3988, 0.5636, 0.824], ["O", 0.8275, 0.1506, 0.6437], ["O", 0.4521, 0.9358, 0.735], ["O", 0.7786, 0.2102, 0.7418], ["O", 0.9836, 0.0973, 0.7509], ["O", 0.8434, 0.502, 0.9188], ["Ga", 0.2201, 0.9671, 0.8311], ["O", 0.1536, 0.8355, 0.964], ["Mg", 0.3196, 0.7478, 0.8855], ["O", 0.5989, 0.0188, 0.7912], ["O", 0.3298, 0.1508, 0.6441], ["O", 0.9141, 0.5862, 0.7935], ["Ga", 0.4869, 0.659, 0.6655], ["O", 0.2406, 0.8447, 0.8574], ["Ga", 0.8011, 0.3352, 0.7049], ["O", 0.1512, 0.1574, 0.9205], ["O", 0.8279, 0.6738, 0.6435], ["O", 0.664, 0.825, 0.6441], ["Ga", 0.1058, 0.4617, 0.8434], ["O", 0.8221, 0.6642, 0.8475], ["Ga", 0.4996, 0.1714, 0.6692], ["Ga", 0.1598, 0.4916, 0.6707], ["O", 0.5288, 0.7335, 0.8047], ["O", 0.6772, 0.1814, 0.9091], ["O", 0.0216, 0.4349, 0.7589], ["Ga", 0.4419, 0.3558, 0.7676], ["O", 0.1534, 0.1611, 0.6916], ["Ga", 0.1386, 0.1078, 0.7326], ["O", 0.1419, 0.3259, 0.645], ["Ga", 0.5289, 0.695, 0.7642], ["O", 0.1731, 0.9743, 0.7479], ["Ga", 0.3113, 0.4297, 0.8789], ["Ga", 0.3538, 0.7552, 0.7145], ["O", 0.6823, 0.057, 0.8511], ["Ga", 0.0186, 0.671, 0.9362], ["Ga", 0.659, 0.999, 0.6706], ["Ga", 0.8252, 0.3231, 0.9352], ["O", 0.0112, 0.5115, 0.964], ["O", 0.5061, 0.4904, 0.9628], ["Ga", 0.676, 0.5003, 0.6671], ["O", 0.8446, 0.6653, 0.9641], ["Ga", 0.5034, 0.6515, 0.9409], ["O", 0.6474, 0.3328, 0.6433], ["Ga", 0.0275, 0.6739, 0.6725], ["O", 0.2981, 0.5945, 0.8586], ["Ga", 0.1738, 0.9981, 0.6689], ["Ga", 0.4595, 0.3204, 0.8434], ["Ga", 0.6624, 0.9287, 0.8214], ["Ga", 0.7038, 0.5214, 0.9405], ["Ga", 0.5463, 0.1572, 0.798], ["O", 0.6348, 0.6122, 0.9133], ["O", 0.4972, 0.5297, 0.8556], ["O", 0.004, 0.0028, 0.6442], ["Ga", 0.19, 0.5878, 0.7722], ["O", 0.1643, 0.6528, 0.9151], ["O", 0.8469, 0.5087, 0.6845], ["O", 0.333, 0.5034, 0.6889], ["O", 0.7246, 0.8361, 0.8597], ["Mg", 0.3161, 0.319, 0.9416], ["O", 0.3296, 0.6479, 0.6433], ["Ga", 0.8414, 0.8333, 0.6728], ["O", 0.8298, 0.9965, 0.6876], ["O", 0.5121, 0.0112, 0.6446], ["Mg", 0.7406, 0.2594, 0.8679], ["O", 0.4196, 0.3971, 0.8063], ["O", 0.3308, 0.2646, 0.8737], ["O", 0.5207, 0.5205, 0.6439], ["O", 0.7642, 0.4483, 0.7365], ["O", 0.1666, 0.3399, 0.9646], ["O", 0.029, 0.5225, 0.6446], ["O", 0.0007, 0.336, 0.9206], ["O", 0.5007, 0.0023, 0.9629], ["Ga", 0.9847, 0.1676, 0.669], ["Mg", 0.9827, 0.2674, 0.7373], ["Ga", 0.8457, 0.4168, 0.7698], ["O", 0.645, 0.8056, 0.9618], ["Ga", 0.5006, 0.0265, 0.9237], ["O", 0.5143, 0.8131, 0.6899], ["O", 0.4706, 0.1943, 0.7623], ["O", 0.5154, 0.3465, 0.6899], ["O", 0.3213, 0.0068, 0.9132], ["O", 0.0274, 0.8335, 0.9158], ["Ga", 0.1608, 0.0019, 0.9425], ["Ga", 0.7402, 0.6067, 0.7313], ["Ga", 0.3573, 0.0375, 0.7358], ["O", 0.8382, 0.1744, 0.9626], ["O", 0.9242, 0.4282, 0.8478], ["O", 0.3982, 0.1266, 0.8236], ["O", 0.9938, 0.3255, 0.6944], ["O", 0.3363, 0.6458, 0.9626], ["O", 0.06, 0.887, 0.8067], ["O", 0.0111, 0.8366, 0.6881], ["Ga", 0.1659, 0.8999, 0.8881], ["O", 0.1758, 0.6546, 0.6944], ["O", 0.8796, 0.7681, 0.7532], ["Ga", 0.344, 0.3419, 0.6975], ["O", 0.7158, 0.327, 0.7999], ["Ga", 0.8581, 0.9209, 0.7665], ["Ga", 0.9081, 0.8586, 0.8359], ["Ga", 0.7035, 0.9704, 0.8866], ["O", 0.6975, 0.6593, 0.6941], ["O", 0.6789, 0.347, 0.9623], ["O", 0.1252, 0.3192, 0.8606], ["O", 0.1601, 0.834, 0.6443]]}, "definitions": "The barrier for holes is the channel's valence edge less the insulator's, and that for electrons is the insulator's conduction edge less the channel's. By our own rule, the glass's valence edge passes over one filled level for every 20 anions, which in oxides usually puts it 0.2 to 0.7 eV under the highest, and with nitrogen can put it further. Its conduction edge passes over up to as many empty levels that are spread over fewer than ten atoms.", "run_times": ["r²SCAN and HSE06 on the channel's crystal (8 atoms): 8 s on 16 vCPUs (Intel Xeon).", "melt, quench and vibrations of the glass with PET-MAD, 6 runs (125 atoms): 1,055 to 1,255 s each on 4 vCPUs (Intel Xeon).", "r²SCAN relaxation of the glass in the DFT code, 6 runs (125 atoms): 165 to 654 s each on 16 vCPUs (AMD EPYC, Intel Xeon).", "levels of the glass in the DFT code, once with HSE06 and twice with dielectric-dependent PBE0, 6 runs (125 atoms): 412 to 789 s each on 16 vCPUs (AMD EPYC, Intel Xeon).", "melt and quench of the insulator on the channel with PET-MAD, 10 runs (295 atoms): 1,247 to 1,895 s each on 16 vCPUs (AMD EPYC, Intel Xeon).", "r²SCAN relaxation of the stack in the DFT code, 10 runs (391 atoms): 173 to 507 s each on 16 vCPUs (AMD EPYC, Intel Xeon)."]}